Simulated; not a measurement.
{"formula": "NaUI4", "space_group": "C2/m", "property": "Bader charges", "method": {"name": "r²SCAN+rVV10, with Bader's analysis of the density", "program": "our DFT code", "known_error": "In our tests on over 100 crystals, our DFT code's and VASP's mean charges of an element differed by 0.01 e in the median, and by about 0.3 e at most, in perchlorates, where our DFT code's match a calculation with all the electrons."}, "notes": ["A Bader charge is not an oxidation state: in a salt it's usually smaller, and in an alloy it also counts how the atoms share the space.", "Our own script averages the atoms' charges, and gives any maximum of the density on a bond between two like atoms of a non-metal or metalloid to those atoms.", "The values leave out spin–orbit coupling.", "The remaining notes are on the crystal's structure and ground state.", "A partly filled 5f shell has several states in r²SCAN, and a calculation can end in one that is up to 0.1 eV per atom above the lowest, with another gap and another ranking of the magnetic orders.", "The ground state's moments on uranium are the spins alone, without the orbital moments that spin–orbit coupling brings. The real moments on uranium, and their order, may be quite different, or they may vanish.", "r²SCAN puts the filled 5f levels of uranium too high and the empty ones too low, so the real gap may be much wider than r²SCAN's, as it was by 1.5 to 2 eV in our tests of three dioxides.", "With spin–orbit coupling a gap in r²SCAN+rVV10 is usually too narrow, so it needn't be nearer the real one than the gap without.", "r²SCAN+rVV10 can choose the wrong magnetic order, or give one to a crystal that really has none."], "caution": "The crystal's structure or ground state is in some doubt; see the notes after the results.", "structure": {"cell": {"a": 14.259, "b": 4.539, "c": 7.797, "beta": 100.22}, "sites": [["Na", "2a", 0, 0, 0], ["U", "2d", 0, 0.5, 0.5], ["I", "4i", 0.1302, 0, 0.3815], ["I", "4i", 0.3749, 0, 0.1331]], "relaxed_in": "r²SCAN+rVV10", "starting_structure": "a calculated one from the Alexandria database"}, "values": {"mean_charges_e": {"Na": 0.86, "U": 1.85, "I": -0.68}, "mean_basin_volumes_Å3": {"Na": 10.0, "U": 24.0, "I": 52.8}}, "ground_state": {"method": "r²SCAN+rVV10", "program": "our DFT code", "energy_above_hull_meV_per_atom": 49, "magnetic_order": "ferromagnetic", "kind_of_order_is_decided_in_this_method": false}, "notes_on_the_results": {"notes": ["The remaining notes are on the crystal's structure and ground state.", "The magnetic order is undecided, since the states that were compared may fill their orbitals differently.", "The gap depends on the magnetic order: on the k-points of the final runs in r²SCAN+rVV10, an order with opposed spins at +5.6 meV per U has a gap about 0.4 eV wider than the given order's."]}, "run_times": {"this_property": ["Our DFT code, r²SCAN+rVV10 single point with Bader charges (6 atoms, 160 k-points, spin-polarised): 3.0 min on 16 vCPUs (Intel Xeon)."]}}